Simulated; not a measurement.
{"material": "amorphous SiO₂/largely crystalline HfO₂ with an oxide layer of 75% C and 25% La", "family": "dipole layers between amorphous silica and largely crystalline hafnia", "design": {"dopant": "La", "codopant": "C", "share": 75}, "added_cations_1e14_per_cm2": {"C": 5.44, "La": 1.81}, "method": "Learned potentials made this structure. NEP89 quenched the two films, and PET-MAD relaxed them, and then, with every mass set to 25 u, melted the middle of the stack at 5000 K, held it at 3200 K for 4.5 ps, cooled it to 1400 K in 9 ps and then to 100 K, and relaxed it. r²SCAN at 500 eV (PAW, Γ point, dipole correction) then relaxed it for up to 12 steps, towards 0.12 eV/Å. Atoms tagged 0 stayed where the potentials put them, and those tagged 2 moved as one body. The undoped stacks' and crystalline oxides' values were calculated beforehand in the DFT code, with the same PAW files. A threshold shift is the vacuum step of a blank, which is the same stack with a layer of HfO₂, less this stack's. In trials with C alone, no chain of bonds joined the silica to the hafnia in 12 of 16 cells. The shift of such a cell is that of two separate faces with the oxide between them, and not of a bonded gate stack. About half of the carbon was free CO₂.", "check_against_measurements": "This method missed its check: for six elements, differences between mean shifts were 0.32 V off, where 0.25 was allowed and predicting no change gives 0.44. That supports a large change's direction, and not its size. The other quantities are unchecked.", "limits": "There is no silicon channel, gate metal or fixed charge, and the layer was put at the interface by hand. The potentials have no explicit long-range electrostatics. PET-MAD's energies favour large dipoles more than r²SCAN's do, so it probably exaggerates differences between layers. The slab's free faces can set its gap. The melt's height is fixed by an assumed volume for each oxide, which the added thickness mostly repeats.", "note": "This is one small glass. Its step scatters from glass to glass by 0.6 to 1.2 V, depending on the layer, so only the mean of many is a prediction. A state's shares are as the DFT code divides it among the atoms, and another division would give other shares.", "zero_of_the_shifts": "The blank only adds HfO₂ to HfO₂, which should shift nothing, yet its vacuum step lies 0.26 ± 0.05 V from that of the stack with no layer, for an unknown cause. So the zero of these shifts is unsure by about that much, and those from the blank were mostly more negative than the measured ones.", "r2SCAN": {"vacuum_step_hafnia_less_silica_eV": -0.784, "slab_gap_eV": 4.299, "highest_filled_state_shares": {"Si": 0.0, "O": 0.94, "Hf": 0.03, "C": 0.01, "La": 0.01}, "lowest_empty_state_shares": {"Si": 0.0, "O": 0.48, "Hf": 0.43, "C": 0.01, "La": 0.08}, "threshold_shift_V": 0.388, "largest_force_left_eV_per_angstrom": 0.086, "dopants": {"C": {"effective_coordination_number": 2.46, "oxygen_bond_angstrom": 1.222, "share_of_its_oxygens_on_Si": 0.0, "share_of_its_oxygens_on_Hf": 0.53}, "La": {"effective_coordination_number": 5.97, "oxygen_bond_angstrom": 2.505, "share_of_its_oxygens_on_Si": 0.18, "share_of_its_oxygens_on_Hf": 0.88}}, "Si_O_Si_bridges": 45, "oxygens_on_one_Si": 6, "O_O_bonds": 0}, "structure_from_the_learned_potentials": {"cell_angstrom": [10.5, 10.5, 31.0], "elements": "Si O O Si Si Si Si O O Si Si O Si O O O O O O Si O O Si O O O O Si O Si O Si O O O O O O Si O O O Si O Si O Si Si O Si O Si Si O O Si O O O O O O O Si O Si O O O O O O O O O O Hf O O O O O O Hf Hf O Hf Hf Hf Hf O Hf O O Hf Hf Hf O O O O O O Hf Hf O O O O O O O Hf O O Hf O O O O O Hf O Hf O O O O O O O Hf O Hf O Hf Hf O O O Hf O Hf Hf O C O O O O O O O O O O La C O O O La C C C C O", "tags": "11100111110010101000110110011010100010101011100001110010100110110111010111121121121111111211121121112122112111212211122121112212122112112111221111111111111111111111111", "positions_angstrom": [[0.07, 0.75, 13.001], [4.46, 4.077, 10.862], [3.211, 8.768, 11.95], [3.596, 3.694, 6.598], [5.059, 10.08, 8.418], [8.239, 4.692, 11.678], [2.434, 5.656, 12.067], [10.052, 9.852, 12.37], [0.494, 0.62, 14.574], [2.018, 7.821, 11.472], [6.963, 6.134, 8.186], [6.933, 4.547, 8.476], [9.931, 9.306, 10.859], [4.485, 0.013, 5.208], [5.714, 3.462, 13.358], [4.47, 0.942, 7.722], [1.466, 1.035, 12.141], [0.477, 1.61, 7.865], [4.698, 9.013, 7.27], [1.615, 8.083, 7.057], [3.631, 5.148, 13.025], [0.0, 5.932, 9.271], [4.222, 6.594, 6.551], [9.592, 4.321, 10.864], [7.298, 3.574, 10.907], [10.227, 4.294, 7.207], [6.672, 10.283, 8.585], [4.564, 9.414, 11.346], [3.345, 2.634, 12.773], [5.058, 1.201, 6.205], [9.258, 1.691, 13.004], [3.952, 9.093, 5.807], [9.978, 10.442, 9.701], [4.401, 7.62, 5.27], [2.312, 8.982, 5.848], [0.42, 6.954, 6.985], [1.585, 6.883, 12.773], [8.428, 6.353, 7.483], [4.218, 3.039, 9.601], [5.656, 6.439, 7.294], [0.782, 8.41, 10.657], [4.059, 3.789, 8.146], [3.008, 1.428, 11.761], [3.14, 1.954, 10.197], [7.048, 3.176, 9.348], [4.502, 2.638, 5.754], [7.608, 0.792, 7.686], [0.862, 3.185, 7.682], [8.03, 2.126, 8.557], [7.192, 7.617, 10.898], [4.092, 9.166, 17.175], [0.508, 4.663, 10.183], [9.959, 5.845, 7.724], [2.048, 3.235, 6.582], [8.53, 8.514, 10.788], [10.395, 0.1, 8.119], [6.754, 7.155, 9.417], [1.39, 3.783, 9.109], [3.802, 5.15, 5.95], [4.368, 9.573, 9.751], [9.896, 4.358, 17.841], [8.996, 0.065, 7.257], [1.458, 4.525, 11.5], [4.422, 3.81, 12.484], [0.916, 9.347, 7.858], [0.018, 0.165, 16.047], [5.674, 2.338, 9.457], [5.943, 8.52, 11.564], [6.688, 1.162, 6.37], [2.781, 6.564, 10.723], [2.917, 7.122, 7.466], [7.625, 6.208, 11.609], [3.866, 10.397, 21.763], [9.163, 8.15, 18.784], [5.114, 5.108, 17.742], [6.82, 0.323, 25.792], [7.56, 2.527, 13.702], [9.22, 7.593, 22.094], [8.75, 6.1, 24.152], [9.07, 10.156, 21.288], [3.914, 2.0, 18.258], [10.014, 4.059, 23.411], [3.896, 0.641, 15.04], [5.581, 8.548, 18.205], [8.51, 8.025, 16.797], [1.352, 3.838, 21.203], [7.148, 0.018, 20.876], [5.297, 6.904, 21.125], [0.266, 2.333, 22.335], [5.348, 5.9, 24.662], [1.355, 0.827, 21.641], [5.63, 2.389, 22.87], [2.679, 6.32, 15.829], [3.661, 9.491, 24.62], [6.431, 4.691, 19.078], [10.448, 5.98, 22.844], [7.687, 7.678, 23.446], [3.91, 2.557, 21.611], [5.524, 1.01, 16.402], [6.891, 8.382, 21.491], [6.732, 4.901, 25.636], [5.601, 10.194, 19.512], [0.452, 7.601, 23.916], [5.58, 9.942, 24.602], [2.832, 9.025, 20.691], [2.792, 10.457, 19.282], [7.494, 2.766, 23.702], [6.226, 6.265, 22.871], [8.112, 0.69, 19.209], [3.622, 7.656, 22.206], [2.072, 2.563, 23.537], [8.048, 5.604, 17.5], [2.824, 0.635, 23.364], [6.146, 7.97, 24.772], [8.316, 4.271, 13.214], [7.503, 1.234, 17.344], [8.303, 4.99, 20.104], [6.466, 0.355, 22.985], [4.706, 4.187, 23.639], [6.706, 2.916, 18.18], [3.594, 6.631, 25.164], [2.889, 4.054, 22.553], [1.699, 7.614, 18.419], [10.217, 4.244, 19.866], [8.629, 9.357, 24.063], [9.973, 0.891, 23.507], [6.167, 1.823, 20.952], [8.985, 2.487, 25.741], [1.326, 0.257, 17.02], [1.921, 5.726, 23.129], [4.541, 1.377, 24.188], [8.555, 7.068, 20.256], [6.259, 7.318, 16.691], [8.262, 1.016, 24.622], [7.491, 2.619, 15.62], [10.296, 9.4, 22.766], [8.386, 4.142, 24.837], [0.926, 8.77, 21.017], [6.003, 0.802, 14.206], [9.783, 2.45, 20.56], [2.544, 7.759, 23.92], [1.539, 9.69, 23.668], [3.305, 0.433, 17.134], [4.292, 1.275, 20.053], [2.594, 3.338, 15.772], [5.17, 0.789, 15.13], [9.973, 6.312, 16.747], [10.423, 6.025, 20.744], [9.864, 9.181, 16.034], [7.676, 7.218, 15.042], [5.89, 5.858, 15.032], [0.761, 4.082, 14.565], [6.609, 6.917, 19.435], [7.22, 9.584, 17.29], [1.83, 5.323, 18.713], [9.459, 1.092, 16.872], [5.279, 3.773, 16.113], [1.77, 6.471, 18.551], [4.304, 0.414, 11.937], [2.197, 8.471, 15.118], [4.171, 7.859, 19.676], [10.39, 0.137, 19.471], [9.307, 5.408, 17.333], [2.438, 7.396, 15.457], [1.673, 3.719, 15.158], [6.572, 6.761, 15.524], [5.151, 5.0, 20.645]]}, "structure_after_r2SCAN": {"cell_angstrom": [10.5, 10.5, 31.0], "elements": "Si O O Si Si Si Si O O Si Si O Si O O O O O O Si O O Si O O O O Si O Si O Si O O O O O O Si O O O Si O Si O Si Si O Si O Si Si O O Si O O O O O O O Si O Si O O O O O O O O O O Hf O O O O O O Hf Hf O Hf Hf Hf Hf O Hf O O Hf Hf Hf O O O O O O Hf Hf O O O O O O O Hf O O Hf O O O O O Hf O Hf O O O O O O O Hf O Hf O Hf Hf O O O Hf O Hf Hf O C O O O O O O O O O O La C O O O La C C C C O", "tags": "11100111110010101000110110011010100010101011100001110010100110110111010111121121121111111211121121112122112111212211122121112212122112112111221111111111111111111111111", "positions_angstrom": [[0.289, 0.842, 12.877], [4.559, 4.121, 10.85], [3.388, 8.847, 12.038], [3.596, 3.694, 6.598], [5.059, 10.08, 8.418], [8.326, 4.752, 11.613], [2.546, 5.727, 12.062], [10.162, 9.924, 12.384], [0.893, 0.863, 14.388], [2.194, 7.915, 11.524], [6.963, 6.134, 8.186], [6.933, 4.547, 8.476], [10.064, 9.339, 10.881], [4.485, 0.013, 5.208], [5.846, 3.523, 13.354], [4.47, 0.942, 7.722], [1.632, 1.002, 11.942], [0.477, 1.61, 7.865], [4.698, 9.013, 7.27], [1.615, 8.083, 7.057], [3.727, 5.166, 13.013], [0.049, 5.98, 9.254], [4.222, 6.594, 6.551], [9.652, 4.327, 10.791], [7.382, 3.578, 10.911], [10.227, 4.294, 7.207], [6.672, 10.283, 8.585], [4.706, 9.469, 11.336], [3.453, 2.658, 12.726], [5.058, 1.201, 6.205], [9.51, 1.818, 12.866], [3.952, 9.093, 5.807], [10.027, 10.461, 9.71], [4.401, 7.62, 5.27], [2.312, 8.982, 5.848], [0.42, 6.954, 6.985], [1.739, 6.962, 12.803], [8.428, 6.353, 7.483], [4.289, 3.087, 9.592], [5.656, 6.439, 7.294], [0.96, 8.509, 10.7], [4.059, 3.789, 8.146], [3.165, 1.462, 11.687], [3.22, 2.002, 10.143], [7.086, 3.186, 9.353], [4.502, 2.638, 5.754], [7.608, 0.792, 7.686], [0.862, 3.185, 7.682], [8.03, 2.126, 8.557], [7.308, 7.668, 10.848], [4.665, 9.412, 17.034], [0.568, 4.717, 10.159], [9.959, 5.845, 7.724], [2.048, 3.235, 6.582], [8.695, 8.49, 10.789], [10.395, 0.1, 8.119], [6.819, 7.213, 9.38], [1.39, 3.783, 9.109], [3.802, 5.15, 5.95], [4.389, 9.552, 9.754], [10.534, 4.609, 17.669], [8.996, 0.065, 7.257], [1.529, 4.648, 11.465], [4.54, 3.84, 12.478], [0.916, 9.347, 7.858], [0.543, 0.404, 15.883], [5.72, 2.35, 9.463], [6.103, 8.608, 11.52], [6.688, 1.162, 6.37], [2.954, 6.665, 10.761], [2.917, 7.122, 7.466], [7.68, 6.238, 11.534], [4.586, 10.752, 21.552], [9.839, 8.443, 18.576], [5.76, 5.426, 17.648], [7.558, 0.691, 25.604], [7.803, 2.607, 13.56], [9.948, 7.959, 21.909], [9.488, 6.467, 23.964], [9.761, 10.516, 21.122], [4.492, 2.32, 18.061], [10.752, 4.427, 23.223], [4.373, 0.823, 14.902], [6.197, 8.81, 18.003], [9.114, 8.249, 16.612], [2.086, 4.213, 21.018], [7.833, 0.347, 20.686], [6.022, 7.241, 20.949], [1.006, 2.702, 22.156], [6.085, 6.268, 24.474], [2.08, 1.184, 21.466], [6.361, 2.765, 22.678], [3.218, 6.55, 15.635], [4.398, 9.859, 24.432], [7.139, 4.991, 18.907], [11.182, 6.35, 22.661], [8.424, 8.046, 23.258], [4.624, 2.904, 21.426], [6.024, 1.174, 16.261], [7.608, 8.723, 21.287], [7.47, 5.269, 25.448], [6.269, 10.529, 19.285], [1.19, 7.968, 23.728], [6.318, 10.31, 24.414], [3.534, 9.357, 20.527], [3.441, 10.78, 19.11], [8.232, 3.134, 23.514], [6.961, 6.636, 22.684], [8.773, 1.012, 19.033], [4.362, 8.027, 22.031], [2.81, 2.93, 23.349], [8.696, 5.876, 17.334], [3.562, 1.002, 23.177], [6.883, 8.338, 24.584], [8.477, 4.394, 13.151], [8.04, 1.469, 17.182], [9.022, 5.326, 19.929], [7.203, 0.723, 22.797], [5.444, 4.554, 23.451], [7.257, 3.181, 18.037], [4.331, 6.999, 24.976], [3.624, 4.422, 22.364], [2.353, 7.924, 18.172], [10.95, 4.597, 19.679], [9.366, 9.725, 23.875], [10.71, 1.259, 23.319], [6.866, 2.158, 20.762], [9.722, 2.854, 25.554], [1.87, 0.529, 16.832], [2.658, 6.093, 22.942], [5.278, 1.745, 24.0], [9.266, 7.407, 20.078], [6.855, 7.59, 16.486], [9.0, 1.383, 24.435], [7.89, 2.766, 15.462], [11.027, 9.768, 22.584], [9.124, 4.51, 24.649], [1.625, 9.124, 20.818], [6.478, 0.864, 14.068], [10.534, 2.798, 20.361], [3.281, 8.126, 23.732], [2.276, 10.057, 23.48], [3.856, 0.674, 17.031], [4.99, 1.626, 19.863], [2.984, 3.483, 15.722], [5.641, 0.926, 14.998], [10.629, 6.568, 16.581], [11.136, 6.377, 20.556], [10.452, 9.402, 15.847], [8.298, 7.334, 14.878], [6.454, 6.039, 14.918], [1.103, 4.135, 14.526], [7.306, 7.247, 19.254], [7.852, 9.827, 17.121], [2.474, 5.627, 18.49], [9.982, 1.334, 16.682], [5.704, 3.984, 16.087], [2.413, 6.779, 18.313], [4.501, 0.499, 11.859], [2.745, 8.713, 14.941], [4.844, 8.172, 19.509], [11.062, 0.504, 19.291], [9.959, 5.668, 17.162], [2.976, 7.631, 15.272], [2.041, 3.814, 15.107], [7.17, 6.942, 15.363], [5.903, 5.325, 20.508]]}, "run_times": ["melt and quench of 2 cells with the learned potential PET-MAD, 64 runs (167 atoms): 2,798 to 6,594 s each on 4 vCPUs (AMD EPYC, Intel Xeon).", "r²SCAN relaxation, 121 runs (167 atoms): 194 to 1,022 s each on 16 vCPUs (AMD EPYC, Intel Xeon).", "HSE06 single point, 4 runs (167 atoms): 457 to 934 s each on 16 vCPUs (AMD EPYC, Intel Xeon)."]}